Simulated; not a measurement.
{"formula": "La2Pt5Zn3", "space_group": "Ibam", "property": "orbital make-up of the electronic states", "method": {"name": "r²SCAN, with Löwdin's projections of the states", "program": "our DFT code", "known_error": "In our tests on 61 crystals, our DFT code and VASP agreed within 0.05 eV on a centre and 1 point on a share nine times in ten, but another choice of orbitals often changes a share by 10 to 60% of itself, and typically moves a centre by 0.1 eV, or by 0.3 for an early metal's d and 0.7 for a metal's p."}, "notes": ["Our DFT code projects the states on free atoms' orbitals, made orthogonal by Löwdin's method, and our own script averages over energy, so counts and shares are approximate.", "A shell's centre is the mean energy of the middle 80% of its filled states, over all its element's atoms, and its marks are the means around their 10% and 90% points. Its count includes its share of the bonds, so a formally empty shell has one too.", "In our tests against measurement (in arXiv:1505.05245 and arXiv:2007.11150), r²SCAN put the d states of Zn and Cd 1.6 to 3.2 eV too high.", "Energies are from the Fermi level, and states are counted down to −12 eV, or −17 for La 5d and Zn 3d. A shell may have gaps between its marks, so its centre is a mean and needn't be a level. Weight in a distant band can pull a mark far out, and the centre too.", "Densities of states are of both spins, and are converged to about 5%, except beside narrow peaks and in dips. Those at the Fermi level are averaged over about 0.1 eV, so beside a steep edge they take in its tail.", "The d shell of La is wide enough to take in part of the neighbours' states, so its weight in the filled states and at the Fermi level can be too high.", "The f shell of La is empty in the free atom, so its count is mixed in from other states, and its weight in the filled states and at the Fermi level depends much on the projection.", "These states are calculated without spin–orbit coupling, which would split Pt 5d."], "caution": "Some of these results are doubtful; see the notes after them.", "structure": {"cell": {"a": 10.722, "b": 12.441, "c": 5.774}, "sites": [["La", "8j", 0.2284, 0.1251, 0], ["Pt", "4a", 0, 0, 0.25], ["Pt", "8g", 0, 0.2897, 0.25], ["Pt", "8j", 0.1754, 0.3956, 0], ["Zn", "4b", 0.5, 0, 0.25], ["Zn", "8j", 0.0958, 0.8557, 0]], "relaxed_in": "r²SCAN", "starting_structure": "a calculated one from the Alexandria database"}, "values": {"filled_shells": {"La 5d": {"electrons_per_atom": 2.1, "centre_eV": -3.16, "lower_mark_eV": -6.2, "upper_mark_eV": -0.7}, "La 4f": {"electrons_per_atom": 0.2, "centre_eV": -2.21, "lower_mark_eV": -4.6, "upper_mark_eV": -0.4}, "Pt 5d": {"electrons_per_atom": 9.2, "centre_eV": -3.21, "lower_mark_eV": -5.1, "upper_mark_eV": -1.5}, "Zn 3d": {"electrons_per_atom": 10.0, "centre_eV": -7.33, "lower_mark_eV": -7.7, "upper_mark_eV": -6.5}}, "states_at_the_fermi_level_per_eV_per_atom": 0.28, "mean_states_per_eV_per_atom_in_ranges_from_the_fermi_level": {"−1.5 to 0 eV": 0.49, "−0.3 to 0 eV": 0.26, "0 to 0.3 eV": 0.43, "0 to 1.5 eV": 0.51}, "shares_at_the_fermi_level_percent": {"La 5d": 27, "Pt 5d": 23, "La 4f": 3, "Zn 3d": 1, "the rest": 46}, "states_at_the_fermi_level_per_eV_per_atom_of_its_element": {"La 5d": 0.38, "La 4f": 0.048, "Pt 5d": 0.13, "Zn 3d": 0.007}}, "ground_state": {"method": "r²SCAN", "program": "our DFT code", "energy_above_hull_meV_per_atom": 71, "magnetic_order": "none"}, "notes_on_the_results": {"notes": ["Within 1.5 eV of the Fermi level the density of states, per eV and atom and averaged over about 0.1 eV, is highest (0.85) at −1.40 eV. Within 1.5 eV of the Fermi level it is lowest (0.25) at −0.10 eV.", "The rest of the states lies in shells that aren't named, such as most elements' outer s, or in no orbital, as between the atoms. At the Fermi level it is so large that the named shells are a poor description. Most metals' empty p shells aren't projected on, so their neighbours' counts and shares take in part of that weight."]}, "run_times": {"this_property": ["Our DFT code, r²SCAN single point with density of states (20 atoms, 7×7×7 k-mesh, 13×13×13 k-mesh for the density of states): 5.3 min on 16 vCPUs (Intel Xeon)."]}}